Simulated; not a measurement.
{"step": "CHCCCC* → CHCCC* + C*", "face": "RuAl(110)", "about": "Part of a network of reactions for the thermal atomic layer deposition of RuAl on itself. The slab was cut from the crystal at rev-vdW-DF2's lattice (a = 2.993 Å), and is 6.3 Å thick, with its lowest 50% of atoms held and Al and Ru outermost. In rev-vdW-DF2 its surface energy is 42% above that of the lowest face that was tried, (100), at chemical potentials midway between those of the film's equilibria with its two neighbouring solids. In rev-vdW-DF2's tests of this slab with Cl, CO and an adatom, a finer k-mesh than the energies' moved an energy of adsorption by up to 0.007 eV (0.4%), a wider cell (where the site was the same) by 0.01 eV (0.6%), and more held layers by 0.05 eV (2.7%), where the percentages are of those energies' mean size. The clean slab has no moment in rev-vdW-DF2, but r²SCAN+rVV10 has a magnetic state that is 1 meV an atom lower, which isn't used.", "method": "Plane-wave PAW DFT in our DFT code. rev-vdW-DF2 made the structures and vibrations, from starts that learned potentials proposed, and r²SCAN+rVV10, optB88-vdW and RPBE are single points on those structures. optB88-vdW is close kin to rev-vdW-DF2, so their agreement shows little, and RPBE has no dispersion, so it binds large fragments too weakly. A star marks what is adsorbed. Each fragment is alone in its cell on a clean face, where a film that grows is crowded and rough. Energies are electronic, with no zero-point energy unless they say so. The slab is Al32Ru32, with its lowest 32 atoms held, in a cell of 1.01 nm² by 22.5 Å, with a dipole correction. Its k-mesh is 2×2 shifted for structures and 3×3 for energies, which are extrapolated from a Gaussian smearing of 0.2 eV. Each energy had a search for lower electronic states. rev-vdW-DF2's also tested for a magnet, and the other methods have spin only where it found one. Wavenumbers are with the slab held still, so by the reduced mass the stretch of a bond to one of its atoms is too low, by up to about half where that atom is much the lighter. Reactants and products are each at their lowest found, and apart, from runs that aren't among those timed here. Atoms count as bonded within 1.22 times the sum of their covalent radii plus 0.1 Å, and hollows of different stacking aren't told apart.", "search": "The learned potential PET-MAD began 18 scans and 40 guesses with the bonds half made, and refined the lowest, which it also tried at 24 other places. Another learned potential climbed from 32 copies of the lowest tops. DFT tried 1 of the lowest paths, and a lower one may exist. Moves between sites and conformers are taken to be faster than the step. One calculator jumped between all these structures, which is the likely cause of any warning on its trajectory's energy.", "known_errors": ["Against 15 barriers of small molecules on Ru, Rh, Ir and NiAl, derived from measurements (three are those of functionals that match molecular beams, one of them RPBE), the mean absolute error was 0.41 eV (46% of the mean size) in rev-vdW-DF2, 0.50 (55%) in r²SCAN+rVV10, 0.35 (39%) in optB88-vdW and 0.16 (18%) in RPBE. On average rev-vdW-DF2 put the 7 from the gas 0.56 eV (77%) too low, the 5 splittings on the surface 0.29 eV (31%) too low and the 3 recombinations 0.28 eV (22%) too high. In rev-vdW-DF2, 29 differences between them of over 0.2 eV (0.87 on average) were 58% off, and 86% had the right sign. So rev-vdW-DF2 missed our pass mark (0.2 eV and 25%, with differences under 50% off and 85% right in sign). RPBE met it. Trends between faces are barely tested. No measured case had a halogen, a precursor or a large ligand, or was on Mo or a silicide.", "A random 162 steps were searched again on PET-MAD alone, about three times as hard and from another seed. In rev-vdW-DF2 its top was over 0.1 eV lower (about 14% of a typical barrier) in 24, and that much higher in 11. Only 10 of the lower ones were converged saddles that lead to the products, and those were at most 0.5 eV lower.", "As a test of the program alone, VASP made r²SCAN+rVV10 single points on the same structures for 1099 steps of smaller fragments without spin. Its barriers differed from our DFT code's by a mean 0.004 eV (0.6% of their mean size), and by at most 0.03."], "outcome": "The top is a saddle that was converged on DFT's forces, with a negative curvature along its mode. DFT relaxations from its two sides gave the structures before and after it. Those could stop at 0.05 eV/Å, so either may be a shelf and no true minimum.", "top_above_the_reactants_eV": {"rev-vdW-DF2": 1.04, "r²SCAN+rVV10": 1.04, "optB88-vdW": 1.05, "RPBE": 1.02, "range": "0.03 eV, 3% of their mean size (0.01 eV without RPBE)"}, "reaction_energy_eV": {"rev-vdW-DF2": -0.39, "r²SCAN+rVV10": -0.52, "optB88-vdW": -0.37, "RPBE": -0.38, "range": "0.15 eV, 36% of their mean size (0.15 eV without RPBE)", "signs": "agree"}, "rates": {"about": "By transition-state theory, at kT/h over the highest in free energy of the top and the two sides, with no tunnelling, diffusion or count of equivalent paths. Where two fragments meet, a constant is per site, and is to be multiplied by both coverages. The adsorbate's atoms vibrate harmonically on a rigid slab, with imaginary modes and those under 50 cm⁻¹ raised to that, which understates the entropy of what is loosely bound.", "°C": [200, 300, 400], "forward": {"rev-vdW-DF2_zero_point_change_to_the_top_eV": -0.05, "rev-vdW-DF2_prefactor_over_the_top_at_300_°C_per_s": "1.3e+13", "log10_rate_constant_per_s": {"rev-vdW-DF2": [2.5, 4.4, 5.8], "r²SCAN+rVV10": [2.5, 4.4, 5.8], "optB88-vdW": [2.3, 4.3, 5.6], "RPBE": [2.7, 4.6, 5.9], "range": [0.4, 0.3, 0.3], "range_without_RPBE": [0.2, 0.1, 0.2]}}, "backward": {"rev-vdW-DF2_zero_point_change_to_the_top_eV": 0.0, "rev-vdW-DF2_prefactor_over_the_top_at_300_°C_per_s": "6.0e+12", "log10_rate_constant_per_s": {"rev-vdW-DF2": [-2.5, 0.2, 2.1], "r²SCAN+rVV10": [-3.8, -0.9, 1.2], "optB88-vdW": [-2.4, 0.3, 2.1], "RPBE": [-2.2, 0.5, 2.3], "range": [1.6, 1.4, 1.1], "range_without_RPBE": [1.4, 1.2, 0.9]}}}, "in_rev-vdW-DF2": {"apart": {"CHCCCC*": "C to 1 Al and 2 Ru (×3); C to 1 Al and 1 Ru; C to 2 Al and 1 Ru", "C*": "C to 2 Al and 2 Ru", "CHCCC*": "C to 1 Al and 2 Ru (×2); C to 1 Al and 1 Ru; C to 2 Al and 1 Ru"}, "along_the_path": {"before": {"eV_against_the_top_on_the_structures_mesh": -0.99, "parting_C1–C2_Å": 1.38, "bonded": "C to 1 Al and 2 Ru (×3); C to 1 Al and 1 Ru (×2)"}, "top": {"eV_against_the_top_on_the_structures_mesh": 0.0, "parting_C1–C2_Å": 1.96, "bonded": "C to 2 Al and 2 Ru; C to 2 Al and 1 Ru; C to 1 Al and 1 Ru; C to 1 Al and 2 Ru (×2)"}, "after": {"eV_against_the_top_on_the_structures_mesh": -0.39, "parting_C1–C2_Å": 2.63, "bonded": "C to 1 Al and 2 Ru (×3); C to 2 Al and 1 Ru; C to 1 Al and 1 Ru"}}, "at_the_top": {"bonds_to_the_slab_Å": {"C1–Ru(s)": [1.82, 1.97], "C1–Al(s)": [2.53, 2.54], "C2–Ru(s)": [1.99], "C2–Al(s)": [2.23, 2.42], "C3–Al(s)": [2.23], "C3–Ru(s)": [2.48], "C4–Ru(s)": [2.1, 2.13], "C4–Al(s)": [2.25], "C5–Al(s)": [2.12], "C5–Ru(s)": [2.18, 2.21]}, "own_bonds_Å": {"C2–C3": 1.31, "C3–C4": 1.4, "C4–C5": 1.4, "C5–H6": 1.09}, "bader_charge_e": -2.4, "bader_charges_e": {"C1": -0.63, "C2": -0.48, "C3": -0.34, "C4": -0.41, "C5": -0.63, "H6": 0.09}, "work_function_eV": {"clean": 4.91, "with_it": 4.9}, "d_band_centre_of_the_bonded_atoms_when_clean_eV": -0.83, "largest_move_of_a_slab_atom_Å": 0.18, "wavenumbers_cm-1": "446i 135 240 282 308 365 432 434 468 496 535 629 722 888 965 1369 1636 3029", "structure_Å": "C1 0.00 0.00 1.23; C2 -0.38 1.91 1.48; C3 -1.58 2.31 1.78; C4 -2.94 2.21 1.48; C5 -4.10 2.99 1.53; H6 -4.56 3.37 2.45; Al(s) 1.86 -1.20 0.00; Al(s) -1.74 1.23 -0.16; Ru(s) 0.95 1.32 0.12; Ru(s) -0.80 -1.14 0.05; Al(s) 0.05 3.75 -0.02; Ru(s) -2.62 3.82 0.11; Ru(s) -4.28 1.34 0.11; Al(s) -5.26 3.82 -0.04"}}, "run_times": ["a search for a fragment's poses with the learned potential PET-MAD (70 atoms): 386 s on 16 vCPUs (AMD EPYC).", "a search for a step's saddles with the learned potential PET-MAD (70 atoms): 340 s on 16 vCPUs (AMD EPYC).", "rev-vdW-DF2 search for a saddle and its ends in our DFT code, with the learned potential PET-MAD choosing the steps (70 atoms): 239 s on 16 vCPUs (AMD EPYC).", "rev-vdW-DF2 relaxation of a slab in our DFT code (64 atoms): 22 s on 16 vCPUs (AMD EPYC).", "rev-vdW-DF2 single point on a slab in our DFT code, with a search for lower electronic states, 3 runs (64 to 70 atoms): 40 to 566 s each on 16 vCPUs (AMD EPYC, Intel Xeon).", "r²SCAN+rVV10 single point on a slab in our DFT code, with a search for lower electronic states, 2 runs (64 to 70 atoms): 60 to 152 s each on 16 vCPUs (AMD EPYC, Intel Xeon).", "optB88-vdW single point on a slab in our DFT code, with a search for lower electronic states, 2 runs (64 to 70 atoms): 29 to 61 s each on 16 vCPUs (AMD EPYC, Intel Xeon).", "RPBE single point on a slab in our DFT code, with a search for lower electronic states, 2 runs (64 to 70 atoms): 22 to 32 s each on 16 vCPUs (AMD EPYC, Intel Xeon).", "searches for saddles and their ends with a learned potential, and not DFT (70 atoms): 20 s on one shared H100.", "rev-vdW-DF2 force constants of an adsorbate by finite differences in our DFT code (70 atoms): 342 s on 16 vCPUs (AMD EPYC)."]}